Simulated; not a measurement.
{"material": "amorphous Zr₀.₈Ta₀.₂O₂.₁ on monolayer WS₂", "family": "amorphous insulators on monolayer channels", "design": {"channel": "WS2", "host": "Zr", "guest": "Ta", "share": 0.2, "nitrogen": 0}, "what": "one cell of amorphous Zr₀.₈Ta₀.₂O₂.₁", "formula": "Ta6Zr24O63", "method": "Quenched from the melt with the learned potential PET-MAD, which also gave the vibrations, and relaxed with its cell in r²SCAN (our DFT code). The gap with vibrations is from one snapshot, so its difference from the gap at rest is noisy. A gap is at Γ. It passes over one filled level for every 20 anions, and up to as many empty ones that are spread over fewer than ten atoms. The optical permittivity is from r²SCAN in VASP.", "check_against_measurements": {"summary": "This method failed its check, against 20 barriers for holes by photoemission on MoS₂ and WS₂ of one or more layers. A change of insulator was 1.31 eV off (root mean square), where 0.5 was allowed and predicting no change gives 1.28. The values were 1.0 eV off, and the worst, one each of TiO₂ and ZnO, 2.5 eV. Three changes of channel on silica were 0.95 eV off, against 0.57. Six conduction edges by internal photoemission were from 0.4 eV too low to 1.4 eV too high. These figures are from before hydrogen was tethered to the anions in the melt. The channel's gap, which the barrier for electrons subtracts, is unchecked, as are the density, the permittivity and the bonds.", "properties": {}}, "caveats": ["By our own rule, a cell is partly crystallised if its cations' strongest Bragg peak is over half a perfect crystal's. Glassy ones have 0.15 to 0.4 of it, and some lie between.", "The hybrid's gaps of these glasses can miss those of real films by about 2 eV either way. Silica's is 9.9 eV against a measured 8.9 (Afanas'ev and Stesmans, 2000)."], "quench_ps": 13.8, "partly_crystallised": false, "density_g_cm3": 5.498, "optical_permittivity_zz": 4.2, "gap_ev": {"r2scan": 4.154, "hse06": 5.221, "dielectric_dependent_pbe0": 5.88, "dielectric_dependent_pbe0_with_vibrations": 5.813}, "cations": {"Ta": {"anions_around": 5.5, "median_bond_angstrom": 1.96}, "Zr": {"anions_around": 6.375, "median_bond_angstrom": 2.126}}, "largest_force_left_ev_angstrom": 0.045, "structure_from_learned_potential": {"lattice_angstrom": [[10.923, 0.0, 0.0], [0.0, 10.923, 0.0], [0.0, 0.0, 10.923]], "sites_fractional": [["O", 0.6745, 0.3162, 0.9448], ["Ta", 0.6012, 0.764, 0.9388], ["O", 0.3135, 0.2656, 0.6041], ["O", 0.9334, 0.1386, 0.5517], ["O", 0.8424, 0.5941, 0.7914], ["O", 0.0681, 0.4991, 0.7839], ["O", 0.536, 0.4511, 0.491], ["O", 0.8954, 0.3759, 0.9791], ["Zr", 0.6056, 0.5455, 0.1388], ["Zr", 0.3608, 0.7294, 0.7844], ["Zr", 0.4479, 0.4376, 0.906], ["Zr", 0.2907, 0.9252, 0.2015], ["O", 0.7125, 0.8807, 0.271], ["O", 0.4757, 0.4367, 0.0834], ["O", 0.1428, 0.2748, 0.8539], ["Zr", 0.957, 0.4604, 0.6291], ["Zr", 0.0803, 0.731, 0.4852], ["Ta", 0.3361, 0.876, 0.5184], ["O", 0.2047, 0.7338, 0.8592], ["O", 0.7224, 0.4154, 0.211], ["O", 0.6882, 0.2659, 0.414], ["O", 0.1249, 0.264, 0.3421], ["O", 0.2941, 0.0417, 0.5577], ["Ta", 0.0609, 0.6866, 0.1502], ["O", 0.993, 0.8736, 0.8063], ["Zr", 0.2135, 0.3873, 0.7294], ["Zr", 0.7834, 0.2741, 0.106], ["Zr", 0.1204, 0.1077, 0.9327], ["O", 0.2659, 0.4647, 0.9117], ["O", 0.6949, 0.5893, 0.9826], ["O", 0.9346, 0.7971, 0.1667], ["O", 0.0188, 0.6155, 0.9929], ["Zr", 0.0316, 0.6989, 0.8241], ["Zr", 0.7982, 0.1823, 0.8304], ["O", 0.6616, 0.7745, 0.4953], ["Zr", 0.9459, 0.9934, 0.6708], ["O", 0.111, 0.2484, 0.0703], ["O", 0.0957, 0.541, 0.5148], ["Zr", 0.5786, 0.0748, 0.3327], ["O", 0.969, 0.1186, 0.816], ["O", 0.5487, 0.7226, 0.1274], ["O", 0.9198, 0.2432, 0.2244], ["O", 0.7114, 0.0337, 0.4639], ["O", 0.2843, 0.4251, 0.4075], ["Zr", 0.625, 0.9307, 0.6218], ["O", 0.8931, 0.7137, 0.4332], ["O", 0.4992, 0.9313, 0.4522], ["O", 0.921, 0.0239, 0.3041], ["O", 0.7191, 0.869, 0.0049], ["O", 0.5174, 0.0738, 0.6868], ["Zr", 0.0835, 0.418, 0.9857], ["O", 0.4505, 0.8358, 0.6542], ["Zr", 0.8541, 0.1863, 0.4028], ["Zr", 0.8421, 0.8836, 0.4146], ["O", 0.0847, 0.4853, 0.1663], ["O", 0.02, 0.9064, 0.5135], ["O", 0.9098, 0.3906, 0.4229], ["O", 0.4174, 0.6847, 0.4343], ["O", 0.8151, 0.8775, 0.6078], ["O", 0.7517, 0.0489, 0.7249], ["O", 0.6626, 0.7739, 0.765], ["Ta", 0.3662, 0.1373, 0.7174], ["Zr", 0.0848, 0.4458, 0.3547], ["O", 0.4632, 0.8524, 0.9006], ["O", 0.2172, 0.0587, 0.3138], ["Zr", 0.0759, 0.128, 0.2072], ["Ta", 0.3904, 0.5274, 0.499], ["Zr", 0.7106, 0.446, 0.4078], ["O", 0.7046, 0.1204, 0.2075], ["Zr", 0.2788, 0.2026, 0.4275], ["O", 0.2265, 0.041, 0.0797], ["O", 0.2444, 0.8377, 0.3768], ["O", 0.5998, 0.4673, 0.7791], ["Zr", 0.5659, 0.7776, 0.3227], ["O", 0.4396, 0.1891, 0.3545], ["O", 0.7767, 0.5231, 0.5624], ["Zr", 0.7833, 0.6924, 0.6309], ["O", 0.0818, 0.3332, 0.6143], ["O", 0.995, 0.0264, 0.0678], ["O", 0.2315, 0.7693, 0.6109], ["O", 0.3967, 0.2755, 0.8172], ["O", 0.6298, 0.5997, 0.3179], ["Ta", 0.7469, 0.4607, 0.8569], ["O", 0.3436, 0.538, 0.6678], ["O", 0.2007, 0.7778, 0.126], ["Zr", 0.8236, 0.9679, 0.1214], ["O", 0.0949, 0.6454, 0.3173], ["O", 0.83, 0.3486, 0.74], ["O", 0.256, 0.0485, 0.813], ["O", 0.976, 0.6783, 0.6428], ["O", 0.4704, 0.9389, 0.23], ["O", 0.4696, 0.6252, 0.891], ["O", 0.7908, 0.1143, 0.9987]]}, "structure_after_r2scan": {"lattice_angstrom": [[10.978, -0.473, 0.005], [-0.473, 10.833, 0.126], [0.005, 0.126, 10.898]], "sites_fractional": [["O", 0.687, 0.2796, 0.9559], ["Ta", 0.6081, 0.7576, 0.9312], ["O", 0.2845, 0.2604, 0.5991], ["O", 0.9497, 0.1479, 0.584], ["O", 0.8526, 0.573, 0.7866], ["O", 0.0623, 0.4804, 0.7937], ["O", 0.5141, 0.4696, 0.4828], ["O", 0.8932, 0.3809, 0.9922], ["Zr", 0.6095, 0.5442, 0.1428], ["Zr", 0.3708, 0.723, 0.7723], ["Zr", 0.442, 0.4257, 0.9056], ["Zr", 0.2779, 0.9339, 0.1755], ["O", 0.7316, 0.8824, 0.2641], ["O", 0.48, 0.425, 0.0794], ["O", 0.1083, 0.2645, 0.8438], ["Zr", 0.9324, 0.4517, 0.6396], ["Zr", 0.0793, 0.7415, 0.4737], ["Ta", 0.3428, 0.876, 0.4963], ["O", 0.218, 0.7395, 0.8527], ["O", 0.7166, 0.4239, 0.2273], ["O", 0.6946, 0.2817, 0.4425], ["O", 0.0939, 0.2508, 0.3759], ["O", 0.2966, 0.0428, 0.5287], ["Ta", 0.0509, 0.6607, 0.1539], ["O", 0.964, 0.8136, 0.7602], ["Zr", 0.2054, 0.3804, 0.7299], ["Zr", 0.7672, 0.2693, 0.1299], ["Zr", 0.128, 0.0979, 0.9412], ["O", 0.2627, 0.4575, 0.904], ["O", 0.7043, 0.5745, 0.9831], ["O", 0.926, 0.7678, 0.1455], ["O", 0.0279, 0.6025, 0.9893], ["Zr", 0.0525, 0.6713, 0.8144], ["Zr", 0.8059, 0.1548, 0.8592], ["O", 0.6686, 0.806, 0.4953], ["Zr", 0.0014, 0.9935, 0.6717], ["O", 0.119, 0.2419, 0.0698], ["O", 0.1977, 0.5952, 0.452], ["Zr", 0.5819, 0.1316, 0.3778], ["O", 0.9602, 0.0596, 0.8444], ["O", 0.5649, 0.7207, 0.1092], ["O", 0.9113, 0.2662, 0.2434], ["O", 0.7289, 0.0601, 0.4786], ["O", 0.285, 0.4075, 0.3903], ["Zr", 0.6268, 0.942, 0.6298], ["O", 0.8869, 0.738, 0.4635], ["O", 0.5088, 0.954, 0.4403], ["O", 0.9155, 0.0413, 0.312], ["O", 0.7409, 0.8661, 0.9845], ["O", 0.4965, 0.0856, 0.6609], ["Zr", 0.08, 0.4094, 0.9869], ["O", 0.4552, 0.837, 0.6417], ["Zr", 0.8707, 0.2085, 0.4328], ["Zr", 0.8352, 0.9062, 0.4313], ["O", 0.1013, 0.4793, 0.173], ["O", 0.0349, 0.9212, 0.5069], ["O", 0.9114, 0.4011, 0.4518], ["O", 0.42, 0.7065, 0.428], ["O", 0.8242, 0.9146, 0.6244], ["O", 0.6985, 0.0444, 0.7726], ["O", 0.6712, 0.7598, 0.7589], ["Ta", 0.344, 0.1303, 0.6977], ["Zr", 0.095, 0.4495, 0.3738], ["O", 0.482, 0.8475, 0.8839], ["O", 0.219, 0.0848, 0.2732], ["Zr", 0.0522, 0.146, 0.2189], ["Ta", 0.3641, 0.5425, 0.4869], ["Zr", 0.6887, 0.4694, 0.4238], ["O", 0.6536, 0.145, 0.2182], ["Zr", 0.2728, 0.2067, 0.414], ["O", 0.2724, 0.0263, 0.017], ["O", 0.227, 0.8473, 0.3703], ["O", 0.6001, 0.4333, 0.7986], ["Zr", 0.5669, 0.7954, 0.3131], ["O", 0.4392, 0.2242, 0.358], ["O", 0.7695, 0.5385, 0.5727], ["Zr", 0.8138, 0.7158, 0.6489], ["O", 0.0996, 0.4041, 0.5799], ["O", 0.035, 0.0027, 0.0924], ["O", 0.2325, 0.7849, 0.6054], ["O", 0.3658, 0.2618, 0.8134], ["O", 0.6252, 0.6162, 0.316], ["Ta", 0.7505, 0.4411, 0.8735], ["O", 0.339, 0.5424, 0.6613], ["O", 0.1891, 0.7649, 0.1387], ["Zr", 0.847, 0.9314, 0.1179], ["O", 0.0212, 0.623, 0.3259], ["O", 0.8295, 0.3265, 0.7549], ["O", 0.1949, 0.0403, 0.7604], ["O", 0.0086, 0.6348, 0.6226], ["O", 0.4409, 0.8971, 0.2223], ["O", 0.4762, 0.615, 0.8793], ["O", 0.8282, 0.111, 0.0451]]}, "run_times": ["r²SCAN and HSE06 on the channel in our DFT code, 2 runs (3 to 12 atoms): 22 to 28 s each on 16 vCPUs (AMD EPYC, Intel Xeon).", "melt, quench and vibrations of the glass with PET-MAD, 6 runs (93 atoms): 1,764 to 1,951 s each on 4 vCPUs (AMD EPYC).", "r²SCAN relaxation of the glass in our DFT code, 6 runs (93 atoms): 109 to 373 s each on 16 vCPUs (AMD EPYC, Intel Xeon).", "levels of the glass in our DFT code, once with HSE06 and twice with dielectric-dependent PBE0, 6 runs (93 atoms): 173 to 375 s each on 16 vCPUs (AMD EPYC).", "melt and quench of the film with PET-MAD, 16 runs (136 atoms): 1,076 to 2,406 s each on 4 vCPUs (AMD EPYC, Intel Xeon).", "relaxation of the sheet on the film with PET-MAD and D3, 16 runs (172 atoms): 397 to 988 s each on 4 vCPUs (AMD EPYC).", "r²SCAN+rVV10 relaxation of the stack in our DFT code, 16 runs (172 atoms): 67 to 182 s each on 16 vCPUs (AMD EPYC, Intel Xeon)."]}